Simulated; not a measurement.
{"material": "amorphous Hf₀.₈Si₀.₂O₂ on monolayer WSe₂", "family": "amorphous insulators on monolayer channels", "design": {"channel": "WSe2", "host": "Hf", "guest": "Si", "share": 0.2, "nitrogen": 0}, "what": "one periodic stack of amorphous Hf₀.₈Si₀.₂O₂ and monolayer WSe₂, with two interfaces", "formula": "Hf32W12H8O84Se24Si8", "method": "A stack is periodic, with one perfect trigonal prismatic sheet of 12 formula units between the two faces of a film of the insulator. The film was melted and quenched alone by the learned potential PET-MAD, with every mass set to 25 u, and four hydrogens on each face, which extra anions balance (two H₂O in an oxide). Restraints kept it within 21 Å, the anions apart, and each hydrogen on an anion near its face. That potential, with D3's dispersion, laid the sheet on the film and set the stack's height. Then r²SCAN+rVV10 relaxed its atoms for up to about eight steps at Γ, and r²SCAN at one other k-point lined up the sheet and the film's middle by the potentials at their atoms. The insulator's edges are medians over 6 cells of the glass alone, which PET-MAD quenched and r²SCAN relaxed. They are from PBE0 with 1/ε∞ of exact exchange, in one snapshot of PET-MAD's zero-point and 300 K vibrations. The sheet is cut from the 2H crystal, as r²SCAN+rVV10 relaxes that. Its edges are the free sheet's in HSE06, each moved as spin–orbit coupling moves r²SCAN's. The code is our DFT code, but for the crystal, the spin–orbit shifts and the glass's ε∞, which are VASP's.", "check_against_measurements": {"summary": "This method failed its check, against 20 barriers for holes by photoemission on MoS₂ and WS₂ of one or more layers. A change of insulator was 1.31 eV off (root mean square), where 0.5 was allowed and predicting no change gives 1.28. The values were 1.0 eV off, and the worst, one each of TiO₂ and ZnO, 2.5 eV. Three changes of channel on silica were 0.95 eV off, against 0.57. Six conduction edges by internal photoemission were from 0.4 eV too low to 1.4 eV too high. These figures are from before hydrogen was tethered to the anions in the melt. The channel's gap, which the barrier for electrons subtracts, is unchecked, as are the density, the permittivity and the bonds.", "properties": {}}, "caveats": ["The barriers rest on the dipoles of the film's faces, which the potential and the assumed amount of hydrogen set, and the standard errors leave that out. The potential feels no long-range field, and nothing keeps a film unpolarised. So a stack's barriers are for the film's middle, between faces whose own can differ by 2 eV. An insulator that is grown on a sheet may meet it quite differently, and its screening of the sheet's gap isn't included.", "A stack has a gap if r²SCAN gives it over 0.3 eV at its one k-point. The others are averaged in, and the mean is unsound if they are the majority.", "By our own rule, a cell is partly crystallised if its cations' strongest Bragg peak is over half a perfect crystal's. Glassy ones have 0.15 to 0.4 of it, and some lie between.", "The hybrid's gaps of these glasses can miss those of real films by about 2 eV either way. Silica's is 9.9 eV against a measured 8.9 (Afanas'ev and Stesmans, 2000).", "The quick quench leaves defects in some films, such as molecules of water, or silicon with under four anions."], "this_stack": {"electron_barrier_ev": 1.744, "hole_barrier_ev": 3.091, "r2scan_gap_at_one_k_point_ev": 2.277}, "mean_of_all_stacks": {"electron_barrier_ev": 1.474, "hole_barrier_ev": 3.362, "percent_with_a_gap": 100.0}, "partly_crystallised": false, "strongest_bragg_peak_of_the_cations": 0.298, "closest_pair_across_without_hydrogen": {"atoms": "Se–O", "angstrom": 3.0}, "hydrogens_on_no_anion": 0, "oxygens_with_two_or_more_hydrogens": 0, "silicons_with_under_four_anions": 0, "quench_ps": 14.4, "structure_from_learned_potential": {"lattice_angstrom": [[11.424, 0.0, 0.0], [-5.712, 9.894, 0.0], [0.0, 0.0, 25.19]], "sites_fractional": [["W", 0.1544, 0.6709, 0.0668], ["Se", 0.8217, 0.3377, 0.0002], ["Se", 0.8218, 0.3375, 0.1326], ["W", 0.3226, 0.0047, 0.0665], ["Se", 0.9885, 0.6698, 0.0002], ["Se", 0.9878, 0.6709, 0.1327], ["W", 0.1555, 0.1713, 0.0659], ["Se", 0.8211, 0.837, 0.0004], ["Se", 0.8231, 0.8378, 0.1314], ["W", 0.3206, 0.5037, 0.0664], ["Se", 0.9884, 0.1711, 0.0001], ["Se", 0.9887, 0.1712, 0.1319], ["W", 0.4878, 0.8382, 0.0676], ["Se", 0.1546, 0.5046, 0.0005], ["Se", 0.1545, 0.5038, 0.1326], ["W", 0.4889, 0.3374, 0.0662], ["Se", 0.156, 0.0043, 0.0002], ["Se", 0.155, 0.0041, 0.1318], ["W", 0.6544, 0.6701, 0.0666], ["Se", 0.3225, 0.3382, 0.0001], ["Se", 0.3216, 0.3372, 0.1322], ["W", 0.8219, 0.0049, 0.0662], ["Se", 0.4873, 0.6723, 0.0019], ["Se", 0.4871, 0.6694, 0.1323], ["W", 0.6549, 0.1715, 0.0664], ["Se", 0.3221, 0.8374, 0.0009], ["Se", 0.321, 0.8378, 0.1333], ["W", 0.8217, 0.5041, 0.0665], ["Se", 0.4888, 0.1711, 0.0], ["Se", 0.4888, 0.1714, 0.1326], ["W", 0.9891, 0.8368, 0.0659], ["Se", 0.6553, 0.5044, 0.0004], ["Se", 0.6547, 0.5041, 0.1326], ["W", 0.988, 0.3378, 0.0663], ["Se", 0.6543, 0.0037, 0.0009], ["Se", 0.6562, 0.0055, 0.1325], ["O", 0.1729, 0.6006, 0.6374], ["O", 0.29, 0.655, 0.7961], ["O", 0.445, 0.9411, 0.779], ["O", 0.242, 0.7312, 0.3693], ["O", 0.6472, 0.8182, 0.2279], ["O", 0.9991, 0.0942, 0.4069], ["O", 0.1619, 0.4398, 0.718], ["Hf", 0.6405, 0.0127, 0.7813], ["Hf", 0.3171, 0.9682, 0.6087], ["O", 0.8193, 0.7842, 0.755], ["O", 0.1192, 0.3176, 0.6251], ["O", 0.5116, 0.9335, 0.4898], ["O", 0.8586, 0.1557, 0.7566], ["O", 0.267, 0.2385, 0.4345], ["Hf", 0.6189, 0.0972, 0.5405], ["O", 0.6587, 0.9141, 0.7143], ["Hf", 0.6342, 0.7302, 0.7332], ["Hf", 0.1361, 0.4505, 0.7997], ["O", 0.2823, 0.6475, 0.501], ["O", 0.3416, 0.1889, 0.8393], ["O", 0.5609, 0.5137, 0.3851], ["Hf", 0.02, 0.2349, 0.7048], ["O", 0.4997, 0.3079, 0.4764], ["O", 0.7846, 0.5896, 0.3153], ["Si", 0.858, 0.549, 0.5544], ["O", 0.6038, 0.7491, 0.4905], ["O", 0.7542, 0.1413, 0.3892], ["O", 0.9008, 0.9242, 0.3035], ["O", 0.7279, 0.4193, 0.4163], ["Hf", 0.0452, 0.1076, 0.3129], ["Hf", 0.4627, 0.7647, 0.5386], ["Hf", 0.5608, 0.2467, 0.6842], ["O", 0.6469, 0.1413, 0.7159], ["Hf", 0.6736, 0.0337, 0.6542], ["Hf", 0.6612, 0.4171, 0.3452], ["Hf", 0.946, 0.3161, 0.5968], ["O", 0.6046, 0.8332, 0.8128], ["O", 0.2424, 0.9136, 0.2842], ["O", 0.4018, 0.0213, 0.3931], ["Hf", 0.3586, 0.3941, 0.3834], ["O", 0.6076, 0.4084, 0.8665], ["Hf", 0.2533, 0.2324, 0.6261], ["Hf", 0.9984, 0.8622, 0.5769], ["O", 0.1345, 0.758, 0.718], ["O", 0.3769, 0.5796, 0.5793], ["O", 0.5052, 0.5728, 0.7777], ["Si", 0.7369, 0.5803, 0.6487], ["Si", 0.7681, 0.8596, 0.4797], ["O", 0.6838, 0.3687, 0.754], ["O", 0.8037, 0.6366, 0.5882], ["O", 0.8317, 0.2142, 0.5338], ["O", 0.425, 0.2186, 0.7461], ["O", 0.0085, 0.3607, 0.4044], ["O", 0.7695, 0.7849, 0.4237], ["O", 0.9973, 0.5111, 0.7607], ["O", 0.635, 0.1721, 0.6155], ["Hf", 0.217, 0.8894, 0.3608], ["Si", 0.0632, 0.3674, 0.3458], ["O", 0.872, 0.8681, 0.5239], ["O", 0.409, 0.9355, 0.6697], ["O", 0.1263, 0.8018, 0.6063], ["O", 0.4258, 0.0857, 0.5435], ["O", 0.4467, 0.3036, 0.3329], ["O", 0.5373, 0.8464, 0.3845], ["O", 0.5483, 0.6126, 0.8933], ["Hf", 0.9207, 0.1978, 0.4558], ["O", 0.8742, 0.6259, 0.6853], ["Hf", 0.8442, 0.7651, 0.3503], ["O", 0.3809, 0.5044, 0.4519], ["Hf", 0.5498, 0.6807, 0.4087], ["O", 0.1728, 0.313, 0.3425], ["Hf", 0.3291, 0.7976, 0.7303], ["O", 0.8705, 0.1291, 0.6416], ["Hf", 0.579, 0.8408, 0.2961], ["O", 0.2698, 0.4809, 0.8637], ["O", 0.1353, 0.2657, 0.7833], ["O", 0.3792, 0.1573, 0.6441], ["O", 0.1613, 0.0072, 0.4643], ["Hf", 0.3078, 0.5286, 0.6573], ["O", 0.6543, 0.6523, 0.666], ["O", 0.9187, 0.4896, 0.5996], ["Si", 0.7685, 0.1817, 0.3265], ["O", 0.3782, 0.7369, 0.2842], ["O", 0.1139, 0.9697, 0.7695], ["O", 0.0208, 0.8032, 0.3762], ["Hf", 0.0133, 0.5615, 0.6846], ["O", 0.1389, 0.1488, 0.2464], ["Hf", 0.8341, 0.3199, 0.7708], ["O", 0.6656, 0.1832, 0.8223], ["Si", 0.6523, 0.3428, 0.4694], ["O", 0.1741, 0.0668, 0.3568], ["O", 0.3656, 0.5762, 0.3596], ["O", 0.3393, 0.8225, 0.5716], ["O", 0.0878, 0.2657, 0.4939], ["Hf", 0.4532, 0.6491, 0.8336], ["Hf", 0.5574, 0.013, 0.4179], ["Hf", 0.2515, 0.4439, 0.5148], ["O", 0.1337, 0.5094, 0.3144], ["O", 0.1367, 0.1474, 0.6931], ["O", 0.3088, 0.308, 0.5494], ["Hf", 0.5503, 0.2715, 0.8131], ["O", 0.1794, 0.0435, 0.5745], ["O", 0.7767, 0.0027, 0.4708], ["O", 0.9594, 0.8892, 0.6491], ["O", 0.9583, 0.3537, 0.8324], ["Si", 0.2799, 0.6419, 0.3318], ["O", 0.7267, 0.2947, 0.3156], ["O", 0.4205, 0.6942, 0.6992], ["O", 0.6111, 0.9351, 0.5832], ["O", 0.9173, 0.3518, 0.6807], ["Hf", 0.3215, 0.1658, 0.5061], ["Hf", 0.9876, 0.8292, 0.7194], ["Hf", 0.2288, 0.1615, 0.7674], ["O", 0.6454, 0.7359, 0.3343], ["O", 0.6741, 0.0433, 0.2952], ["O", 0.6435, 0.1945, 0.4691], ["O", 0.9356, 0.2361, 0.3121], ["Si", 0.1376, 0.0907, 0.4182], ["O", 0.6512, 0.4198, 0.6461], ["O", 0.9909, 0.6685, 0.5252], ["O", 0.0876, 0.4549, 0.5463], ["Hf", 0.153, 0.6545, 0.5597], ["O", 0.7438, 0.4289, 0.5202], ["O", 0.372, 0.3978, 0.6636], ["H", 0.2813, 0.8687, 0.2648], ["H", 0.7351, 0.8266, 0.2272], ["H", 0.3949, 0.2101, 0.3223], ["H", 0.1479, 0.0944, 0.2193], ["H", 0.5887, 0.4806, 0.8753], ["H", 0.2626, 0.4143, 0.8888], ["H", 0.6377, 0.6803, 0.9039], ["H", 0.3205, 0.1967, 0.8755]]}, "structure_after_r2scan": {"lattice_angstrom": [[11.424, 0.0, 0.0], [-5.712, 9.894, 0.0], [0.0, 0.0, 25.19]], "sites_fractional": [["W", 0.1169, 0.6558, 0.0557], ["Se", 0.7837, 0.3228, 0.9892], ["Se", 0.784, 0.3221, 0.1223], ["W", 0.2843, 0.9895, 0.0557], ["Se", 0.95, 0.6547, 0.9891], ["Se", 0.951, 0.6563, 0.1221], ["W", 0.1164, 0.156, 0.0555], ["Se", 0.7834, 0.8225, 0.9896], ["Se", 0.7849, 0.8227, 0.1209], ["W", 0.2832, 0.4899, 0.0555], ["Se", 0.9503, 0.1564, 0.989], ["Se", 0.9504, 0.1559, 0.1221], ["W", 0.4504, 0.823, 0.0563], ["Se", 0.116, 0.4889, 0.989], ["Se", 0.1168, 0.4891, 0.122], ["W", 0.4507, 0.3223, 0.056], ["Se", 0.1177, 0.9896, 0.9892], ["Se", 0.117, 0.9892, 0.1215], ["W", 0.6158, 0.6555, 0.0558], ["Se", 0.2842, 0.3225, 0.9895], ["Se", 0.2834, 0.323, 0.1217], ["W", 0.7839, 0.9901, 0.0556], ["Se", 0.4492, 0.6574, 0.9898], ["Se", 0.4494, 0.6553, 0.1224], ["W", 0.6174, 0.1561, 0.0557], ["Se", 0.2842, 0.8227, 0.9895], ["Se", 0.2833, 0.8226, 0.1223], ["W", 0.7842, 0.489, 0.0562], ["Se", 0.4508, 0.156, 0.9893], ["Se", 0.4508, 0.1558, 0.1222], ["W", 0.9511, 0.822, 0.0552], ["Se", 0.6178, 0.4887, 0.9907], ["Se", 0.6169, 0.4893, 0.1224], ["W", 0.9501, 0.3223, 0.0556], ["Se", 0.6167, 0.9892, 0.9895], ["Se", 0.6177, 0.9899, 0.1223], ["O", 0.1868, 0.6105, 0.639], ["O", 0.2982, 0.6515, 0.8], ["O", 0.4433, 0.9346, 0.7835], ["O", 0.2513, 0.737, 0.3765], ["O", 0.6387, 0.8193, 0.2276], ["O", 0.0093, 0.0984, 0.4124], ["O", 0.1773, 0.4504, 0.7194], ["Hf", 0.6359, 0.0072, 0.7829], ["Hf", 0.3235, 0.9749, 0.6123], ["O", 0.8256, 0.7767, 0.7596], ["O", 0.1477, 0.3358, 0.624], ["O", 0.526, 0.9409, 0.4941], ["O", 0.8763, 0.1835, 0.759], ["O", 0.2691, 0.2474, 0.4392], ["Hf", 0.6258, 0.103, 0.5449], ["O", 0.6836, 0.923, 0.717], ["Hf", 0.6444, 0.7329, 0.7364], ["Hf", 0.1478, 0.4523, 0.8035], ["O", 0.3029, 0.6615, 0.5041], ["O", 0.339, 0.1883, 0.8418], ["O", 0.5732, 0.5214, 0.3877], ["Hf", 0.0318, 0.249, 0.7051], ["O", 0.509, 0.3152, 0.4753], ["O", 0.798, 0.598, 0.3182], ["Si", 0.8707, 0.558, 0.5554], ["O", 0.6151, 0.754, 0.4941], ["O", 0.7681, 0.1526, 0.3936], ["O", 0.9147, 0.9341, 0.3072], ["O", 0.7403, 0.4241, 0.4179], ["Hf", 0.06, 0.1166, 0.313], ["Hf", 0.4783, 0.7743, 0.543], ["Hf", 0.5703, 0.245, 0.6885], ["O", 0.642, 0.1258, 0.7187], ["Hf", 0.7027, 0.0457, 0.657], ["Hf", 0.6735, 0.4253, 0.3472], ["Hf", 0.9731, 0.323, 0.5918], ["O", 0.6087, 0.8292, 0.8124], ["O", 0.2502, 0.9156, 0.2914], ["O", 0.4169, 0.0284, 0.3972], ["Hf", 0.3709, 0.3998, 0.387], ["O", 0.615, 0.3997, 0.8664], ["Hf", 0.2716, 0.2442, 0.6282], ["Hf", 0.0073, 0.8689, 0.5816], ["O", 0.1305, 0.7423, 0.725], ["O", 0.391, 0.5855, 0.5815], ["O", 0.5112, 0.5716, 0.7785], ["Si", 0.7447, 0.5797, 0.6513], ["Si", 0.7786, 0.864, 0.4828], ["O", 0.687, 0.3532, 0.7612], ["O", 0.8125, 0.639, 0.5914], ["O", 0.8361, 0.2182, 0.5355], ["O", 0.4286, 0.2155, 0.7489], ["O", 0.0305, 0.3653, 0.4106], ["O", 0.7802, 0.79, 0.4268], ["O", 0.9963, 0.4868, 0.7604], ["O", 0.6404, 0.17, 0.6208], ["Hf", 0.2273, 0.8956, 0.368], ["Si", 0.0777, 0.3734, 0.3504], ["O", 0.8826, 0.8745, 0.5274], ["O", 0.3902, 0.9321, 0.6768], ["O", 0.1344, 0.8074, 0.6098], ["O", 0.4375, 0.0964, 0.5465], ["O", 0.4585, 0.3099, 0.3363], ["O", 0.5482, 0.8526, 0.3882], ["O", 0.5726, 0.6142, 0.8921], ["Hf", 0.933, 0.2006, 0.4603], ["O", 0.8811, 0.6211, 0.6876], ["Hf", 0.8549, 0.7734, 0.3529], ["O", 0.3941, 0.5107, 0.4555], ["Hf", 0.5609, 0.6878, 0.4118], ["O", 0.1869, 0.3193, 0.3446], ["Hf", 0.3281, 0.7912, 0.7336], ["O", 0.896, 0.1321, 0.6409], ["Hf", 0.5886, 0.8467, 0.2983], ["O", 0.2843, 0.4756, 0.8655], ["O", 0.141, 0.2703, 0.785], ["O", 0.393, 0.1655, 0.6464], ["O", 0.1821, 0.0128, 0.4636], ["Hf", 0.322, 0.5359, 0.6594], ["O", 0.6649, 0.6548, 0.6688], ["O", 0.9366, 0.4988, 0.5978], ["Si", 0.7815, 0.1894, 0.3303], ["O", 0.3867, 0.7456, 0.2905], ["O", 0.1212, 0.9733, 0.7693], ["O", 0.0303, 0.814, 0.381], ["Hf", 0.0187, 0.5546, 0.6847], ["O", 0.145, 0.1521, 0.2451], ["Hf", 0.842, 0.321, 0.7928], ["O", 0.6618, 0.1667, 0.8313], ["Si", 0.6627, 0.3493, 0.471], ["O", 0.1874, 0.0775, 0.3589], ["O", 0.3755, 0.5815, 0.3641], ["O", 0.3539, 0.8352, 0.5751], ["O", 0.088, 0.266, 0.5073], ["Hf", 0.4646, 0.6454, 0.8367], ["Hf", 0.5721, 0.02, 0.4218], ["Hf", 0.2677, 0.4524, 0.5185], ["O", 0.1439, 0.5167, 0.3201], ["O", 0.1508, 0.1614, 0.6939], ["O", 0.3271, 0.3171, 0.5511], ["Hf", 0.5445, 0.2546, 0.817], ["O", 0.1882, 0.0501, 0.5772], ["O", 0.7858, 0.0064, 0.4733], ["O", 0.9695, 0.8899, 0.6548], ["O", 0.9798, 0.3724, 0.8473], ["Si", 0.2897, 0.6494, 0.3378], ["O", 0.739, 0.3017, 0.3185], ["O", 0.4335, 0.7039, 0.7016], ["O", 0.6254, 0.9413, 0.5887], ["O", 0.9413, 0.3548, 0.6696], ["Hf", 0.3349, 0.1733, 0.5077], ["Hf", 0.9934, 0.8219, 0.7238], ["Hf", 0.2338, 0.1648, 0.768], ["O", 0.6561, 0.7434, 0.3368], ["O", 0.6894, 0.0495, 0.2997], ["O", 0.6506, 0.2003, 0.4732], ["O", 0.9486, 0.2444, 0.3168], ["Si", 0.1488, 0.0966, 0.4203], ["O", 0.6599, 0.4188, 0.6503], ["O", 0.0026, 0.6816, 0.5269], ["O", 0.1065, 0.4731, 0.5444], ["Hf", 0.1672, 0.6679, 0.5614], ["O", 0.7532, 0.4386, 0.5215], ["O", 0.3896, 0.4086, 0.6664], ["H", 0.2894, 0.8705, 0.2722], ["H", 0.7189, 0.8182, 0.2171], ["H", 0.4062, 0.2173, 0.3245], ["H", 0.1474, 0.0973, 0.2166], ["H", 0.6023, 0.4759, 0.876], ["H", 0.2727, 0.4108, 0.8924], ["H", 0.6635, 0.6809, 0.902], ["H", 0.316, 0.196, 0.8779]]}, "definitions": "The barrier for holes is the channel's valence edge less the insulator's, and that for electrons is the insulator's conduction edge less the channel's. By our own rule, the glass's valence edge passes over one filled level for every 20 anions, which in oxides usually puts it 0.2 to 0.7 eV under the highest, and with nitrogen can put it further. Its conduction edge passes over up to as many empty levels that are spread over fewer than ten atoms.", "run_times": ["r²SCAN and HSE06 on the channel in our DFT code, 2 runs (3 to 12 atoms): 24 to 45 s each on 16 vCPUs (AMD EPYC, Intel Xeon).", "melt, quench and vibrations of the glass with PET-MAD, 6 runs (105 atoms): 2,193 to 2,435 s each on 4 vCPUs (AMD EPYC).", "r²SCAN relaxation of the glass in our DFT code, 6 runs (105 atoms): 224 to 977 s each on 16 vCPUs (AMD EPYC, Intel Xeon).", "levels of the glass in our DFT code, once with HSE06 and twice with dielectric-dependent PBE0, 6 runs (105 atoms): 405 to 776 s each on 16 vCPUs (AMD EPYC, Intel Xeon).", "melt and quench of the film with PET-MAD, 16 runs (132 atoms): 1,550 to 3,351 s each on 4 vCPUs (AMD EPYC).", "relaxation of the sheet on the film with PET-MAD and D3, 16 runs (168 atoms): 387 to 884 s each on 4 vCPUs (AMD EPYC).", "r²SCAN+rVV10 relaxation of the stack in our DFT code, 15 runs (168 atoms): 100 to 203 s each on 16 vCPUs (AMD EPYC, Intel Xeon).", "r²SCAN+rVV10 relaxation of the stack in our DFT code, with no result as it stopped with an error, 2 runs: 233 to 265 s each on 16 vCPUs (AMD EPYC, Intel Xeon)."]}